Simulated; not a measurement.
{"formula": "CrPoBr", "space_group": "P3m1", "property": "orbital make-up of the electronic states", "method": {"name": "r²SCAN+rVV10, with Löwdin's projections of the states", "program": "our DFT code", "known_error": "In our tests on 61 crystals, our DFT code and VASP agreed within 0.05 eV on a centre and 1 point on a share nine times in ten, but another choice of orbitals often changes a share by 10 to 60% of itself, and typically moves a centre by 0.1 eV, or by 0.3 for an early metal's d and 0.7 for a metal's p."}, "notes": ["Our DFT code projects the states on free atoms' orbitals, made orthogonal by Löwdin's method, and our own script averages over energy, so counts and shares are approximate.", "A shell's centre is the mean energy of the middle 80% of its filled states, over all its element's atoms, and its marks are the means around their 10% and 90% points. Its count includes its share of the bonds, so a formally empty shell has one too.", "Energies are from the valence-band top, and states are counted down to −17 eV. A shell may have gaps between its marks, so its centre is a mean and needn't be a level. Weight in a distant band can pull a mark far out, and the centre too.", "The shares of the highest filled and the lowest empty state are means over any states that are degenerate with them. Those within 0.3 eV can differ, since a flatter band nearby can outweigh that state.", "The rest of the states lies in shells that aren't named, such as most elements' outer s, or in no orbital, as between the atoms. Most metals' empty p shells aren't projected on, so their neighbours' counts and shares take in part of that weight.", "These states are calculated without spin–orbit coupling, which would split Br 4p and Po 6p, and could mix or swap the make-up of the band edges.", "The remaining notes are on the crystal's structure and ground state.", "Nearly all the compounds of Po from which the hull is built are copies of like elements' compounds, so a missing competing phase is likelier than usual.", "Without spin–orbit coupling, the gap in r²SCAN+rVV10 of a compound of Pb, Bi or Po can be far wider than the real one, as it is in PbTe and Bi₂Te₃.", "With spin–orbit coupling a gap in r²SCAN+rVV10 is usually too narrow, so it needn't be nearer the real one than the gap without.", "r²SCAN+rVV10 can choose the wrong magnetic order, or give one to a crystal that really has none."], "values": {"filled_shells": {"Cr 3d": {"electrons_per_atom": 4.8, "centre_eV": -2.29, "lower_mark_eV": -4.5, "upper_mark_eV": -1.2}, "Po 6p": {"electrons_per_atom": 4.3, "centre_eV": -2.53, "lower_mark_eV": -4.8, "upper_mark_eV": -1.1}, "Br 4p": {"electrons_per_atom": 5.4, "centre_eV": -4.5, "lower_mark_eV": -5.6, "upper_mark_eV": -2.4}}, "shares_within_0.3_eV_of_the_valence_band_top_percent": {"Po 6p": 62, "Cr 3d": 29, "Br 4p": 8, "the rest": 2}, "shares_within_0.3_eV_of_the_conduction_band_bottom_percent": {"Cr 3d": 54, "Po 6p": 33, "Br 4p": 7, "the rest": 6}, "shares_of_the_highest_filled_state_percent": {"Po 6p": 61, "Cr 3d": 28, "Br 4p": 10, "the rest": 1}, "shares_of_the_lowest_empty_state_percent": {"Cr 3d": 63, "Po 6p": 25, "Br 4p": 7, "the rest": 5}, "other_spins_edge_below_the_valence_band_top_eV": 0.83, "other_spins_edge_above_the_conduction_band_bottom_eV": 1.29, "top_and_bottom_have_opposite_spins": true}, "structure": {"cell": {"a": 3.842, "c": 6.533}, "sites": [["Cr", "1a", 0, 0, 0], ["Po", "1b", "1/3", "2/3", 0.2541], ["Br", "1c", "2/3", "1/3", 0.7728]], "relaxed_in": "r²SCAN+rVV10", "starting_structure": "a guess, made by putting other elements into another crystal's structure, with its cell estimated from like compounds, by learned potentials and a fit to DFT's volumes"}, "ground_state": {"method": "r²SCAN+rVV10", "program": "our DFT code", "energy_above_hull_meV_per_atom": 0, "magnetic_order": "ferromagnetic"}, "run_times": {"this_property": ["Our DFT code, r²SCAN+rVV10 single point with density of states (3 atoms, 405 k-points, 2,601-point k-mesh for the density of states, spin-polarised): 10 s on 16 vCPUs (AMD EPYC)."]}}